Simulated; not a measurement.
{"formula": "Co3Ge", "space_group": "P6_3/mmc", "property": "magnetic moments under pressure", "method": {"name": "r²SCAN, from cells of slightly less and more volume with the shape and atoms relaxed, at 0 K", "program": "dft", "known_error": "In our tests of r²SCAN on three strongly magnetic metals, the net moment's fall with pressure was within 12% of the measured one in two of them, but three times too small in YFe₂, and in 29 crystals whose d ln m/d ln V was 1 or more, another meta-GGA found no magnetic order in half, and typically differed by a factor of two in the rest."}, "notes": ["The remaining notes are on the crystal's structure and ground state.", "r²SCAN puts the magnetic metals Cr, Fe and Co too low in energy beside many of their compounds, so one that has been made can seem unstable, most of all where that element is among its competing phases.", "r²SCAN can give a metal moments that are too large, or that the real one lacks, and can choose the wrong order."], "caution": "Some of these results are doubtful; see the notes after them.", "values": {"log_moment_slope_with_log_volume": 1.25, "hydrostatic_bulk_modulus_GPa": 188}, "structure": {"cell": {"a": 5.019, "c": 4.137}, "sites": [["Co", "6h", 0.8337, 0.6674, 0.25], ["Ge", "2c", "1/3", "2/3", 0.25]], "relaxed_in": "r²SCAN", "starting_structure": "a calculated one from the Open Quantum Materials Database"}, "ground_state": {"method": "r²SCAN", "program": "dft", "energy_above_hull_meV_per_atom": 117, "magnetic_order": "ferromagnetic", "kind_of_order_is_decided_in_this_method": false}, "notes_on_the_results": {"notes": ["With 2% less and more volume (steps of 0.02 in ln V), and the shape and atoms relaxed, in the same magnetic order, the pressure changes by +3.92 and −3.60 GPa, which is a bulk modulus of 188 GPa. Each 1% of volume changes a by 0.33% and c by 0.34%.", "The integral of the spin density's size, which is 1.27 μB per atom, changes by −2.61% when squeezed and by +2.37% when stretched, so d ln m/d ln V is 1.25. The net moment changes by −0.121 and +0.112 μB per formula unit.", "Its elastic constants didn't settle whether the structure is mechanically stable, and these results are for it with its symmetry kept.", "The remaining notes are on the crystal's structure and ground state.", "Another structure of this formula, one built by analogy with a form of Fe₃Ge, in space group Fm-3m, lies 83 meV per atom below the crystal.", "The magnetic order is undecided, since the lowest states are too close to rank with confidence."]}, "run_times": {"this_property": ["r²SCAN relaxation in a fixed cell, 5 runs (8 atoms, 1,200 k-points, spin-polarised): from 10 s to 17 s (both of those: 1 step) on 16 vCPUs, summing to 65 s."]}}